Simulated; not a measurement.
{"material": "amorphous Hf₀.₇B₀.₃O₁.₈₅ on monolayer WSe₂", "family": "amorphous insulators on monolayer channels", "design": {"channel": "WSe2", "host": "Hf", "guest": "B", "share": 0.3, "nitrogen": 0}, "what": "one periodic stack of amorphous Hf₀.₇B₀.₃O₁.₈₅ and monolayer WSe₂, with two interfaces", "formula": "Hf32W12B14H8O89Se24", "method": "A stack is periodic, with one perfect trigonal prismatic sheet of 12 formula units between the two faces of a film of the insulator. The film was melted and quenched alone by the learned potential PET-MAD, with every mass set to 25 u, and four hydrogens on each face, which extra anions balance (two H₂O in an oxide). Restraints kept it within 21 Å, the anions apart, and each hydrogen on an anion near its face. That potential, with D3's dispersion, laid the sheet on the film and set the stack's height. Then r²SCAN+rVV10 relaxed its atoms for up to about eight steps at Γ, and r²SCAN at one other k-point lined up the sheet and the film's middle by the potentials at their atoms. The insulator's edges are medians over 6 cells of the glass alone, which PET-MAD quenched and r²SCAN relaxed. They are from PBE0 with 1/ε∞ of exact exchange, in one snapshot of PET-MAD's zero-point and 300 K vibrations. The sheet is cut from the 2H crystal, as r²SCAN+rVV10 relaxes that. Its edges are the free sheet's in HSE06, each moved as spin–orbit coupling moves r²SCAN's. The code is our DFT code, but for the crystal, the spin–orbit shifts and the glass's ε∞, which are VASP's.", "check_against_measurements": {"summary": "This method failed its check, against 20 barriers for holes by photoemission on MoS₂ and WS₂ of one or more layers. A change of insulator was 1.31 eV off (root mean square), where 0.5 was allowed and predicting no change gives 1.28. The values were 1.0 eV off, and the worst, one each of TiO₂ and ZnO, 2.5 eV. Three changes of channel on silica were 0.95 eV off, against 0.57. Six conduction edges by internal photoemission were from 0.4 eV too low to 1.4 eV too high. These figures are from before hydrogen was tethered to the anions in the melt. The channel's gap, which the barrier for electrons subtracts, is unchecked, as are the density, the permittivity and the bonds.", "properties": {}}, "caveats": ["The barriers rest on the dipoles of the film's faces, which the potential and the assumed amount of hydrogen set, and the standard errors leave that out. The potential feels no long-range field, and nothing keeps a film unpolarised. So a stack's barriers are for the film's middle, between faces whose own can differ by 2 eV. An insulator that is grown on a sheet may meet it quite differently, and its screening of the sheet's gap isn't included.", "A stack has a gap if r²SCAN gives it over 0.3 eV at its one k-point. The others are averaged in, and the mean is unsound if they are the majority.", "By our own rule, a cell is partly crystallised if its cations' strongest Bragg peak is over half a perfect crystal's. Glassy ones have 0.15 to 0.4 of it, and some lie between.", "The hybrid's gaps of these glasses can miss those of real films by about 2 eV either way. Silica's is 9.9 eV against a measured 8.9 (Afanas'ev and Stesmans, 2000).", "The quick quench leaves defects in some films, such as molecules of water, or silicon with under four anions."], "this_stack": {"electron_barrier_ev": 1.609, "hole_barrier_ev": 3.44, "r2scan_gap_at_one_k_point_ev": 2.261}, "mean_of_all_stacks": {"electron_barrier_ev": 1.556, "hole_barrier_ev": 3.497, "percent_with_a_gap": 100.0}, "partly_crystallised": false, "strongest_bragg_peak_of_the_cations": 0.233, "closest_pair_across_without_hydrogen": {"atoms": "Se–O", "angstrom": 2.94}, "hydrogens_on_no_anion": 0, "quench_ps": 14.7, "structure_from_learned_potential": {"lattice_angstrom": [[11.424, 0.0, 0.0], [-5.712, 9.894, 0.0], [0.0, 0.0, 24.47]], "sites_fractional": [["W", 0.176, 0.6724, 0.0625], ["Se", 0.8433, 0.3396, 0.9936], ["Se", 0.8437, 0.3414, 0.1293], ["W", 0.3425, 0.0058, 0.0623], ["Se", 0.0107, 0.6729, 0.9938], ["Se", 0.0087, 0.672, 0.1303], ["W", 0.177, 0.1726, 0.0611], ["Se", 0.8428, 0.8386, 0.9943], ["Se", 0.8433, 0.839, 0.1303], ["W", 0.3426, 0.5053, 0.062], ["Se", 0.0096, 0.1726, 0.9936], ["Se", 0.0124, 0.1735, 0.1292], ["W", 0.5091, 0.8383, 0.0631], ["Se", 0.1767, 0.5069, 0.994], ["Se", 0.1765, 0.5054, 0.1301], ["W", 0.5092, 0.3396, 0.0611], ["Se", 0.1764, 0.0046, 0.9937], ["Se", 0.1761, 0.0066, 0.13], ["W", 0.676, 0.6718, 0.0625], ["Se", 0.3428, 0.3399, 0.9927], ["Se", 0.3427, 0.3386, 0.1293], ["W", 0.8454, 0.0062, 0.0623], ["Se", 0.5096, 0.6721, 0.9952], ["Se", 0.5089, 0.6714, 0.1308], ["W", 0.6768, 0.1745, 0.0622], ["Se", 0.3431, 0.8388, 0.9951], ["Se", 0.3427, 0.8396, 0.1306], ["W", 0.8427, 0.5067, 0.0615], ["Se", 0.5094, 0.1717, 0.9939], ["Se", 0.5094, 0.1743, 0.1293], ["W", 0.0096, 0.8387, 0.0621], ["Se", 0.6764, 0.5067, 0.9934], ["Se", 0.6753, 0.5046, 0.1299], ["W", 0.0104, 0.34, 0.0618], ["Se", 0.6771, 0.0064, 0.9957], ["Se", 0.6788, 0.0074, 0.1298], ["O", 0.6794, 0.4108, 0.7101], ["O", 0.3058, 0.515, 0.8618], ["O", 0.0697, 0.8738, 0.6491], ["O", 0.6647, 0.8205, 0.4659], ["O", 0.4021, 0.0675, 0.7825], ["B", 0.1704, 0.0221, 0.4225], ["O", 0.2379, 0.1789, 0.8244], ["O", 0.1652, 0.4383, 0.366], ["O", 0.6238, 0.1666, 0.7079], ["O", 0.3587, 0.574, 0.656], ["Hf", 0.7311, 0.4398, 0.4988], ["B", 0.4695, 0.77, 0.8484], ["Hf", 0.9686, 0.7055, 0.3842], ["Hf", 0.9763, 0.5106, 0.5924], ["Hf", 0.396, 0.4316, 0.6768], ["Hf", 0.9013, 0.9069, 0.6639], ["O", 0.8444, 0.1493, 0.6949], ["Hf", 0.2665, 0.5531, 0.2984], ["O", 0.087, 0.4429, 0.2606], ["Hf", 0.5494, 0.2556, 0.7603], ["O", 0.4872, 0.2582, 0.3714], ["O", 0.2669, 0.2754, 0.6127], ["Hf", 0.3411, 0.3863, 0.8242], ["O", 0.0345, 0.0449, 0.7301], ["O", 0.5091, 0.6866, 0.5567], ["O", 0.3946, 0.7408, 0.2724], ["Hf", 0.2928, 0.6486, 0.602], ["B", 0.2456, 0.263, 0.4665], ["Hf", 0.8582, 0.146, 0.598], ["O", 0.3477, 0.7521, 0.8278], ["Hf", 0.0596, 0.2309, 0.3861], ["Hf", 0.6162, 0.6913, 0.7535], ["Hf", 0.2442, 0.5518, 0.4337], ["O", 0.9021, 0.8801, 0.5087], ["O", 0.6086, 0.7472, 0.3605], ["O", 0.5125, 0.8396, 0.8964], ["O", 0.6316, 0.9809, 0.5112], ["O", 0.9389, 0.2632, 0.3244], ["O", 0.265, 0.0267, 0.3881], ["Hf", 0.2243, 0.0861, 0.7576], ["Hf", 0.0103, 0.2175, 0.7464], ["O", 0.6811, 0.6077, 0.5052], ["Hf", 0.3618, 0.3077, 0.3103], ["B", 0.1478, 0.2307, 0.6398], ["O", 0.1559, 0.802, 0.3505], ["O", 0.5272, 0.3749, 0.8241], ["O", 0.1237, 0.6317, 0.4458], ["O", 0.5848, 0.2668, 0.5384], ["O", 0.3962, 0.2091, 0.2543], ["Hf", 0.8211, 0.3392, 0.7056], ["B", 0.9177, 0.3051, 0.4893], ["O", 0.0375, 0.5289, 0.8554], ["O", 0.9073, 0.0399, 0.3864], ["Hf", 0.3442, 0.8684, 0.766], ["O", 0.9431, 0.8258, 0.3123], ["O", 0.4368, 0.5842, 0.4635], ["O", 0.8653, 0.7326, 0.716], ["O", 0.1301, 0.9517, 0.5306], ["Hf", 0.5113, 0.0371, 0.5503], ["O", 0.4214, 0.505, 0.7586], ["O", 0.0793, 0.6837, 0.5374], ["Hf", 0.5043, 0.8415, 0.3363], ["O", 0.7917, 0.5074, 0.575], ["O", 0.5409, 0.0441, 0.2406], ["O", 0.4332, 0.043, 0.4784], ["O", 0.3627, 0.8526, 0.575], ["B", 0.0246, 0.9087, 0.4961], ["Hf", 0.7207, 0.5428, 0.6458], ["O", 0.1926, 0.3433, 0.4541], ["O", 0.9911, 0.3896, 0.7463], ["Hf", 0.6181, 0.6336, 0.4268], ["O", 0.9016, 0.2273, 0.2314], ["B", 0.6226, 0.9151, 0.4636], ["O", 0.1519, 0.6988, 0.6361], ["O", 0.1253, 0.4747, 0.5921], ["O", 0.72, 0.8709, 0.7115], ["O", 0.3542, 0.456, 0.2737], ["B", 0.7404, 0.0584, 0.8009], ["B", 0.843, 0.664, 0.7671], ["O", 0.9346, 0.6272, 0.7782], ["O", 0.635, 0.4562, 0.4278], ["O", 0.3495, 0.6758, 0.3736], ["O", 0.5505, 0.7411, 0.8187], ["O", 0.1572, 0.3474, 0.7949], ["O", 0.0636, 0.9005, 0.4393], ["O", 0.9076, 0.5389, 0.6684], ["O", 0.6976, 0.2794, 0.4364], ["O", 0.8075, 0.7309, 0.3943], ["O", 0.5701, 0.9392, 0.4174], ["O", 0.4396, 0.8691, 0.7004], ["O", 0.705, 0.9484, 0.2957], ["O", 0.2966, 0.6137, 0.5179], ["Hf", 0.6347, 0.998, 0.6905], ["Hf", 0.8079, 0.8794, 0.3444], ["Hf", 0.7238, 0.7817, 0.5461], ["O", 0.7902, 0.9429, 0.6053], ["O", 0.92, 0.6236, 0.4641], ["O", 0.3792, 0.2509, 0.7216], ["O", 0.8009, 0.7347, 0.6141], ["B", 0.0429, 0.6435, 0.4838], ["Hf", 0.0538, 0.7156, 0.7072], ["O", 0.1686, 0.1372, 0.4392], ["Hf", 0.5237, 0.1073, 0.409], ["B", 0.2678, 0.917, 0.3616], ["O", 0.6196, 0.9978, 0.7845], ["O", 0.3592, 0.0693, 0.594], ["Hf", 0.8249, 0.3315, 0.3713], ["B", 0.5352, 0.3847, 0.3914], ["O", 0.7327, 0.6408, 0.7965], ["O", 0.7367, 0.2976, 0.7932], ["Hf", 0.7232, 0.1281, 0.2721], ["O", 0.1642, 0.2998, 0.6878], ["O", 0.6497, 0.0635, 0.6125], ["O", 0.5917, 0.5904, 0.6843], ["O", 0.912, 0.2066, 0.5217], ["O", 0.8621, 0.3185, 0.6245], ["B", 0.4239, 0.6306, 0.5141], ["Hf", 0.1746, 0.5354, 0.8078], ["B", 0.9845, 0.3168, 0.2697], ["O", 0.9448, 0.3098, 0.4333], ["O", 0.8997, 0.4066, 0.5126], ["O", 0.896, 0.5243, 0.357], ["O", 0.1748, 0.2066, 0.3325], ["Hf", 0.1917, 0.8734, 0.5876], ["O", 0.8653, 0.1129, 0.811], ["O", 0.352, 0.291, 0.4972], ["O", 0.4792, 0.458, 0.371], ["O", 0.7518, 0.3259, 0.2869], ["O", 0.0246, 0.1251, 0.624], ["O", 0.1869, 0.6716, 0.7478], ["O", 0.3984, 0.95, 0.3513], ["O", 0.6705, 0.1386, 0.3496], ["Hf", 0.4131, 0.2546, 0.568], ["O", 0.1767, 0.8884, 0.7509], ["O", 0.5248, 0.4087, 0.6181], ["H", 0.4443, 0.1601, 0.2501], ["H", 0.8035, 0.4058, 0.2652], ["H", 0.4781, 0.9542, 0.2278], ["H", 0.0167, 0.8705, 0.287], ["H", 0.5983, 0.8497, 0.9069], ["H", 0.7965, 0.363, 0.8195], ["H", 0.6094, 0.4636, 0.8249], ["H", 0.9879, 0.5672, 0.8371]]}, "structure_after_r2scan": {"lattice_angstrom": [[11.424, 0.0, 0.0], [-5.712, 9.894, 0.0], [0.0, 0.0, 24.47]], "sites_fractional": [["W", 0.2161, 0.7081, 0.0674], ["Se", 0.8841, 0.3761, 0.999], ["Se", 0.885, 0.3784, 0.1352], ["W", 0.3838, 0.0433, 0.0679], ["Se", 0.0508, 0.7096, 0.9989], ["Se", 0.05, 0.7089, 0.1357], ["W", 0.2179, 0.2091, 0.0668], ["Se", 0.8839, 0.8765, 0.9997], ["Se", 0.8849, 0.8765, 0.1363], ["W", 0.3837, 0.5423, 0.0673], ["Se", 0.0504, 0.2092, 0.9989], ["Se", 0.054, 0.2107, 0.1354], ["W", 0.5497, 0.875, 0.0679], ["Se", 0.2174, 0.5429, 0.9987], ["Se", 0.2179, 0.5423, 0.1357], ["W", 0.5509, 0.3762, 0.0673], ["Se", 0.2176, 0.042, 0.9989], ["Se", 0.2168, 0.043, 0.1358], ["W", 0.7178, 0.7095, 0.0681], ["Se", 0.3845, 0.3762, 0.9986], ["Se", 0.3838, 0.3756, 0.1354], ["W", 0.8852, 0.0436, 0.0681], ["Se", 0.5516, 0.7088, 0.0001], ["Se", 0.5499, 0.7082, 0.1363], ["W", 0.7176, 0.2103, 0.0677], ["Se", 0.3828, 0.8762, 0.0001], ["Se", 0.3819, 0.8746, 0.1353], ["W", 0.8839, 0.5432, 0.067], ["Se", 0.5507, 0.2091, 0.9993], ["Se", 0.551, 0.2103, 0.136], ["W", 0.051, 0.8761, 0.0675], ["Se", 0.7172, 0.5435, 0.9991], ["Se", 0.7174, 0.5422, 0.1359], ["W", 0.0513, 0.3763, 0.0674], ["Se", 0.7175, 0.0426, 0.0], ["Se", 0.7162, 0.0423, 0.1359], ["O", 0.6673, 0.3955, 0.707], ["O", 0.2937, 0.4997, 0.8608], ["O", 0.057, 0.8626, 0.6472], ["O", 0.6557, 0.8134, 0.4638], ["O", 0.3915, 0.0564, 0.779], ["B", 0.1591, 0.0152, 0.4218], ["O", 0.2265, 0.1646, 0.8232], ["O", 0.1582, 0.4318, 0.3643], ["O", 0.6125, 0.1535, 0.7062], ["O", 0.3518, 0.5657, 0.6527], ["Hf", 0.7214, 0.4333, 0.4971], ["B", 0.4612, 0.7615, 0.8486], ["Hf", 0.9592, 0.6978, 0.3832], ["Hf", 0.9665, 0.502, 0.5908], ["Hf", 0.3846, 0.4221, 0.6759], ["Hf", 0.8875, 0.8944, 0.6631], ["O", 0.8327, 0.1388, 0.6927], ["Hf", 0.2617, 0.5421, 0.2961], ["O", 0.0816, 0.4332, 0.2592], ["Hf", 0.5393, 0.2449, 0.7586], ["O", 0.4778, 0.2493, 0.3707], ["O", 0.2565, 0.2642, 0.6116], ["Hf", 0.3287, 0.3732, 0.8227], ["O", 0.0247, 0.0354, 0.7276], ["O", 0.4937, 0.6814, 0.5537], ["O", 0.3916, 0.726, 0.2684], ["Hf", 0.2836, 0.641, 0.5998], ["B", 0.2358, 0.2584, 0.466], ["Hf", 0.8471, 0.1371, 0.5948], ["O", 0.3403, 0.7385, 0.8246], ["Hf", 0.0499, 0.2236, 0.3859], ["Hf", 0.6027, 0.6801, 0.7543], ["Hf", 0.2336, 0.5517, 0.4295], ["O", 0.8912, 0.8742, 0.509], ["O", 0.5978, 0.7407, 0.3585], ["O", 0.4985, 0.8358, 0.8955], ["O", 0.6232, 0.9736, 0.5096], ["O", 0.9309, 0.2552, 0.3233], ["O", 0.2519, 0.0193, 0.3866], ["Hf", 0.2145, 0.0745, 0.7565], ["Hf", 0.9982, 0.2055, 0.7448], ["O", 0.6668, 0.5993, 0.5046], ["Hf", 0.3494, 0.2922, 0.3101], ["B", 0.1364, 0.223, 0.6376], ["O", 0.145, 0.7955, 0.3481], ["O", 0.5167, 0.3646, 0.8217], ["O", 0.1117, 0.634, 0.4419], ["O", 0.5737, 0.2577, 0.537], ["O", 0.3781, 0.1846, 0.2565], ["Hf", 0.8106, 0.3269, 0.7034], ["B", 0.9081, 0.2998, 0.4868], ["O", 0.0305, 0.5173, 0.8526], ["O", 0.8977, 0.0339, 0.3885], ["Hf", 0.3351, 0.8567, 0.764], ["O", 0.9354, 0.8211, 0.3136], ["O", 0.4241, 0.5831, 0.4601], ["O", 0.8558, 0.7208, 0.7141], ["O", 0.1198, 0.9443, 0.5295], ["Hf", 0.5007, 0.0289, 0.5487], ["O", 0.4047, 0.4982, 0.7574], ["O", 0.0683, 0.6763, 0.5358], ["Hf", 0.4972, 0.8398, 0.3293], ["O", 0.7815, 0.4986, 0.5736], ["O", 0.523, 0.0031, 0.2541], ["O", 0.4234, 0.0328, 0.4764], ["O", 0.3522, 0.8449, 0.5731], ["B", 0.0135, 0.9021, 0.4953], ["Hf", 0.7098, 0.5324, 0.6447], ["O", 0.183, 0.3383, 0.453], ["O", 0.9811, 0.3783, 0.7437], ["Hf", 0.6046, 0.6255, 0.4242], ["O", 0.8995, 0.2152, 0.2305], ["B", 0.6156, 0.9096, 0.4612], ["O", 0.1421, 0.69, 0.6342], ["O", 0.1162, 0.4664, 0.5905], ["O", 0.7086, 0.8581, 0.7113], ["O", 0.3478, 0.4423, 0.2729], ["B", 0.726, 0.0436, 0.7991], ["B", 0.8323, 0.6523, 0.7655], ["O", 0.9233, 0.614, 0.7762], ["O", 0.6227, 0.448, 0.4271], ["O", 0.3397, 0.6737, 0.3699], ["O", 0.5445, 0.7296, 0.8219], ["O", 0.1464, 0.3337, 0.7924], ["O", 0.0514, 0.8934, 0.4387], ["O", 0.8973, 0.5274, 0.6669], ["O", 0.6897, 0.272, 0.4348], ["O", 0.7954, 0.7199, 0.3943], ["O", 0.5673, 0.9368, 0.4147], ["O", 0.429, 0.8583, 0.6976], ["O", 0.7074, 0.945, 0.2957], ["O", 0.281, 0.6087, 0.5149], ["Hf", 0.6249, 0.9869, 0.6875], ["Hf", 0.7998, 0.873, 0.346], ["Hf", 0.7105, 0.7732, 0.5444], ["O", 0.775, 0.9325, 0.6057], ["O", 0.9056, 0.615, 0.464], ["O", 0.3676, 0.2434, 0.7215], ["O", 0.7855, 0.7235, 0.6129], ["B", 0.0308, 0.6388, 0.4822], ["Hf", 0.0439, 0.7051, 0.7057], ["O", 0.1598, 0.1308, 0.4394], ["Hf", 0.5176, 0.0984, 0.4077], ["B", 0.2564, 0.9096, 0.3606], ["O", 0.6049, 0.9827, 0.7825], ["O", 0.3486, 0.0611, 0.5926], ["Hf", 0.8154, 0.3248, 0.3687], ["B", 0.522, 0.3746, 0.3913], ["O", 0.7229, 0.6313, 0.795], ["O", 0.7263, 0.2862, 0.7912], ["Hf", 0.7202, 0.1194, 0.27], ["O", 0.152, 0.2917, 0.6856], ["O", 0.6388, 0.0558, 0.6103], ["O", 0.5817, 0.5763, 0.6861], ["O", 0.9011, 0.1996, 0.5186], ["O", 0.8527, 0.3085, 0.6218], ["B", 0.4087, 0.6266, 0.5108], ["Hf", 0.1671, 0.524, 0.805], ["B", 0.9797, 0.3074, 0.2684], ["O", 0.9374, 0.3083, 0.431], ["O", 0.8908, 0.4009, 0.5108], ["O", 0.8839, 0.5173, 0.3554], ["O", 0.1624, 0.1965, 0.3322], ["Hf", 0.1811, 0.8653, 0.5862], ["O", 0.8513, 0.1007, 0.8085], ["O", 0.3427, 0.2869, 0.4968], ["O", 0.4616, 0.4447, 0.3715], ["O", 0.749, 0.3185, 0.2827], ["O", 0.0132, 0.1194, 0.6207], ["O", 0.1775, 0.6606, 0.7456], ["O", 0.3869, 0.9409, 0.352], ["O", 0.6621, 0.1337, 0.3465], ["Hf", 0.4035, 0.247, 0.5669], ["O", 0.1671, 0.8769, 0.7486], ["O", 0.5144, 0.4013, 0.6165], ["H", 0.4272, 0.1366, 0.253], ["H", 0.8015, 0.3975, 0.2604], ["H", 0.4705, 0.938, 0.2261], ["H", 0.01, 0.8675, 0.2887], ["H", 0.5836, 0.8488, 0.9088], ["H", 0.7868, 0.3482, 0.8182], ["H", 0.6001, 0.4508, 0.8264], ["H", 0.9801, 0.556, 0.8353]]}, "definitions": "The barrier for holes is the channel's valence edge less the insulator's, and that for electrons is the insulator's conduction edge less the channel's. By our own rule, the glass's valence edge passes over one filled level for every 20 anions, which in oxides usually puts it 0.2 to 0.7 eV under the highest, and with nitrogen can put it further. Its conduction edge passes over up to as many empty levels that are spread over fewer than ten atoms.", "run_times": ["r²SCAN and HSE06 on the channel in our DFT code, 2 runs (3 to 12 atoms): 24 to 45 s each on 16 vCPUs (AMD EPYC, Intel Xeon).", "melt, quench and vibrations of the glass with PET-MAD, 6 runs (114 atoms): 2,538 to 2,713 s each on 4 vCPUs (AMD EPYC).", "r²SCAN relaxation of the glass in our DFT code, 6 runs (114 atoms): 170 to 969 s each on 16 vCPUs (AMD EPYC, Intel Xeon).", "levels of the glass in our DFT code, once with HSE06 and twice with dielectric-dependent PBE0, 6 runs (114 atoms): 505 to 909 s each on 16 vCPUs (AMD EPYC, Intel Xeon).", "melt and quench of the film with PET-MAD, 16 runs (143 atoms): 2,099 to 2,759 s each on 4 vCPUs (AMD EPYC).", "relaxation of the sheet on the film with PET-MAD and D3, 16 runs (179 atoms): 391 to 828 s each on 4 vCPUs (AMD EPYC, Intel Xeon).", "r²SCAN+rVV10 relaxation of the stack in our DFT code, 16 runs (179 atoms): 109 to 521 s each on 16 vCPUs (AMD EPYC, Intel Xeon)."]}